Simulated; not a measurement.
{"formula": "SrSi7P10", "space_group": "P1", "property": "spin–orbit splittings at the band edges", "method": {"name": "r²SCAN with spin–orbit coupling", "program": "dft", "known_error": "In our tests on 11 semiconductors with no atom heavier than tellurium, r²SCAN's split-off energies were typically 5% under the measured ones (in Carrier and Wei, arXiv:cond-mat/0403409), while its gaps are usually too narrow, and its spin splittings have had only one test against measurement (Sakano et al., arXiv:1205.3005)."}, "notes": ["The bands, and so the gap, were made self-consistent with spin–orbit coupling, with no atom moved.", "Coordinates of k are in the reciprocal axes of the conventional cell."], "structure": {"cell": {"a": 6.183, "b": 8.098, "c": 8.192, "alpha": 106.78, "beta": 99.14, "gamma": 105.19}, "sites": [["Sr", "1a", -0.0001, 0.0031, 0.0009], ["Si", "1a", 0.0431, 0.8233, 0.4479], ["Si", "1a", 0.2344, 0.5838, 0.0866], ["Si", "1a", 0.4195, 0.2964, 0.7403], ["Si", "1a", 0.4875, 0.6387, 0.5226], ["Si", "1a", 0.5704, 0.0096, 0.363], ["Si", "1a", 0.6661, 0.3803, 0.1713], ["Si", "1a", 0.9499, 0.4619, 0.6195], ["P", "1a", 0.1026, 0.3516, 0.8182], ["P", "1a", 0.2133, 0.7253, 0.6467], ["P", "1a", 0.2797, 0.0918, 0.4565], ["P", "1a", 0.3507, 0.4271, 0.2509], ["P", "1a", 0.4433, 0.8461, 0.0811], ["P", "1a", 0.5449, 0.1609, 0.9138], ["P", "1a", 0.672, 0.5546, 0.7284], ["P", "1a", 0.758, 0.9048, 0.5586], ["P", "1a", 0.8392, 0.2518, 0.3473], ["P", "1a", 0.916, 0.6388, 0.1642]], "relaxed_in": "r²SCAN", "starting_structure": "a calculated one from the Open Quantum Materials Database"}, "values": {"r²SCAN_gap_without_the_coupling_eV": 1.0, "r²SCAN_gap_with_the_coupling_eV": 1.0, "valence_top_at": "zone-boundary point k = (0.5, −0.5, 0.5)", "conduction_bottom_at": "zone-boundary point k = (0, 0, 0.5)", "valence_spin_splitting_meV": 0, "valence_spin_splitting_coefficient_α_eV_Å": "under 0.05", "conduction_spin_splitting_meV": 0, "conduction_spin_splitting_coefficient_α_eV_Å": "under 0.05"}, "ground_state": {"method": "r²SCAN", "program": "dft", "energy_above_hull_meV_per_atom": 0, "magnetic_order": "none"}, "notes_on_the_results": {"notes": ["Without the coupling, neither edge is a threefold level that lies clear of the other bands, so no split-off energy is given.", "Spins at the valence edge: the band's two branches lie within 1 meV of each other. Near the zone-boundary point k = (0.5, −0.5, 0.5) they have no splitting that is linear in k, or one with a coefficient under 0.05 eV Å.", "Spins at the conduction edge: the band's two branches lie within 1 meV of each other. Near the zone-boundary point k = (0, 0, 0.5) they have no splitting that is linear in k, or one with a coefficient under 0.05 eV Å.", "The remaining notes are on the crystal's structure and ground state.", "At its size, the gap in r²SCAN is typically 20 to 40% too narrow, by our tests, and can be under half the real one."]}, "run_times": {"this_property": ["r²SCAN+SOC single point with band energies (18 atoms, 36 k-points, with a search for the band edges): 14 min on 16 vCPUs (AMD EPYC)."]}}